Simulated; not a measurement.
{"formula": "CaCo3P2", "space_group": "C2/m", "property": "magnetic ground state among collinear orders", "method": {"name": "r²SCAN", "program": "dft", "known_error": "On metals of V to Ni other than oxides and halides in our tests, it told rightly whether a magnet has a net moment or is an antiferromagnet in 82 of 96, made strong magnets' net moments 14% too large on average, and gave moments to 13 of 22 that have no magnetic order. Its competing phases and elements may have used any of our builds. Put on one zero, their energies agreed within 0.13 meV per atom in nine of ten, but about one magnetic run in fifty ended in another state."}, "notes": ["The moments are spins alone, and a site's is that within a sphere whose radius is about 0.4 of its atom's shortest bond.", "A label such as Co1 counts that element's sites, in the structure's order.", "The polarisation is averaged over about 0.1 eV.", "Moments that are too large can reverse the polarisation's sign, as they do in iron.", "r²SCAN puts the magnetic metals Cr, Fe and Co too low in energy beside many of their compounds, so one that has been made can seem unstable, most of all where that element is among its competing phases.", "In our tests r²SCAN made most magnetic metals' net moments too large, a few by over half. A weak moment can be several times too large, and even a large one may not be real."], "caution": "Some of these results are doubtful; see the notes after them.", "values": {"magnetic_order": "ferrimagnetic", "kind_of_order_is_decided_in_this_method": true, "net_moment_μB_per_formula_unit": 0.24, "magnetisation_T": 0.036, "site_moments_μB": {"Co1": 0.32, "Co2": -0.15, "Co3": -0.58, "Co4": 1.3, "Co5": -0.35}, "spin_polarisation_at_fermi_level_percent": 10, "list_of_orders": [{"order": "spins opposed in none of the Co3–Co3 pairs at 2.59 Å, none of the Co4–Co4 pairs at 2.67 Å and all of the Co3–Co4 pairs at 4.02 Å (0.3 to 1.3 μB on only 5/7 of the Co)", "energy_meV_per_magnetic_atom": 0}, {"order": "spins opposed in all of the Co3–Co3 pairs at 2.59 Å, none of the Co4–Co4 pairs at 2.67 Å and all of the Co3–Co4 pairs at 4.02 Å (0.4 to 1.3 μB on only 4/7 of the Co)", "energy_meV_per_magnetic_atom": 10.2}, {"order": "spins opposed in none of the Co3–Co3 pairs at 2.59 Å, all of the Co4–Co4 pairs at 2.67 Å and all of the Co3–Co4 pairs at 4.02 Å (0.2 to 1.2 μB on only 5/7 of the Co)", "energy_meV_per_magnetic_atom": 37}]}, "structure": {"cell": {"a": 14.815, "b": 3.624, "c": 9.16, "beta": 105.74}, "sites": [["Ca", "2a", 0, 0, 0], ["Ca", "4i", 0.1544, 0, 0.6991], ["Co", "2d", 0, 0.5, 0.5], ["Co", "4i", 0.0489, 0, 0.3399], ["Co", "4i", 0.2179, 0, 0.3985], ["Co", "4i", 0.3185, 0, 0.0325], ["Co", "4i", 0.371, 0, 0.7848], ["P", "4i", 0.1975, 0, 0.1413], ["P", "4i", 0.3592, 0, 0.5456], ["P", "4i", 0.4735, 0, 0.2304]], "relaxed_in": "r²SCAN", "starting_structure": "a calculated one from the Alexandria database"}, "ground_state": {"method": "r²SCAN", "program": "dft", "energy_above_hull_meV_per_atom": 47}, "notes_on_the_results": {"notes": ["By their coarse meshes of k-points, the list's energies can be several meV off.", "Spins are parallel out to 3.62 Å, and opposed in all of the Co3–Co4 pairs at 4.02 Å and in all at 4.24 Å. That leaves out the Co atoms with smaller moments.", "This is the lowest state found from 52 collinear starts. The list's distances and energies, per magnetic atom, are from rougher runs with fewer k-points, on the structure relaxed from parallel spins. The order that ends lowest has all of Co1–Co2 at 2.56 Å, none of Co3–Co3 at 2.59 Å, none of Co4–Co4 at 2.67 Å and all of Co3–Co4 at 4.02 Å opposed. Some spins of a parallel start turned over by themselves, so there is no relaxed parallel state to compare with. The list leaves out further states, from +40 up. The atoms that count as magnetic here are 4/9 of the Co."]}}